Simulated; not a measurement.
{"formula": "CsCoCrF6", "space_group": "C2/m", "property": "relaxed structure and formation energy", "method": {"name": "r²SCAN+U (U = 2.3 eV on Co and 1 eV on Cr)", "program": "dft", "known_error": "On oxides and halides with a U in our tests, it missed measured formation enthalpies by 0.03 eV per atom and volumes by 1% on average. Its competing phases and elements may have used any of our builds. Put on one zero, their energies agreed within 0.13 meV per atom in nine of ten, but about one magnetic run in fifty ended in another state."}, "notes": ["A learned potential took the relaxation's first steps, and DFT finished it. No distortion of lower symmetry was looked for, except any that an order of spins or orbitals brings, so the crystal may be unstable against one.", "The hull is built from a list of measured and predicted phases of these elements, in the same method. Most of those were relaxed by a learned potential and then loosely by DFT, which in a few left the potential's cell as it was.", "The energies of the metals with a U, and of O₂, F₂ and Cl₂, each have a shift that is fitted to measured formation enthalpies.", "In our tests on fluorides of Cr and Co, the method favoured the metal's higher valence by about 0.2 eV per metal atom, which bears on the energy above the hull.", "A label such as Cr1 counts that element's sites, in the structure's order.", "The formation energy is relative to bcc Cs, Co's fitted energy, Cr's fitted energy and F₂'s fitted energy.", "In our tests on five chlorides and bromides, the gap in r²SCAN with a U was up to 1.5 eV too narrow. We have tested no fluoride, whose gap may be several eV too narrow.", "r²SCAN+U can choose the wrong magnetic order, or give one to a crystal that really has none.", "With a U, an order of the d orbitals can distort a crystal far more than it really does."], "caution": "Some of these results are doubtful; see the notes after them.", "values": {"formation_energy_eV_per_atom": -2.891, "energy_above_hull_meV_per_atom": 0, "band_gap_eV": 2.6, "gap_is_direct": true, "least_direct_gap_eV": 2.6, "density_g_per_cm3": 4.25, "volume_Å3_per_atom": 15.52, "magnetic_order": "ferrimagnetic", "kind_of_order_is_decided_in_this_method": true, "net_moment_μB_per_formula_unit": 0.0, "dimensions_of_bonding": 3, "is_polar": false, "nearest_neighbours_Å": {"Cr–F": 1.9, "Co–F": 2.0, "Cs–F": 3.07}, "neighbours": {"Cs": "18 F at 3.07 to 3.76 Å", "Co": "6 F (2 at 2.00 and 4 at 2.05 Å) [CoF₆ octahedron, angles 86 to 94°]", "Cr1 and Cr2": "6 F at 1.90 to 1.93 Å [CrF₆ octahedron]", "F1": "2 Cr at 1.93 Å (142° apart) and 1 Cs at 3.34 Å", "F2": "2 Co at 2.00 Å (133° apart) and 2 Cs at 3.07 and 3.63 Å", "F3": "1 Cr at 1.90 Å, 1 Co at 2.05 Å (Cr–F–Co 137°) and 1 Cs at 3.15 Å", "F4": "1 Cr at 1.90 Å, 1 Co at 2.05 Å (Cr–F–Co 137°) and 3 Cs (1 at 3.18, 1 at 3.69 and 1 at 3.74 Å)"}, "shortest_distances_of_other_pairs_Å": {"Cr–Cr": 3.65, "Co–Co": 3.66, "Co–Cr": 3.67}, "lowest_mixture_of_other_formulas": [{"formula": "CsCrF4", "space_group": "P-62m", "share_of_atoms": 0.667, "formation_energy_eV_per_atom": -3.119, "structure_is_from": "the Materials Project"}, {"formula": "CoF2", "space_group": "P4_2/mnm", "share_of_atoms": 0.333, "formation_energy_eV_per_atom": -2.363, "structure_is_from": "the Materials Project"}], "energy_above_that_mixture_meV_per_atom": -24}, "structure": {"cell": {"a": 12.723, "b": 7.327, "c": 7.307, "beta": 124.87}, "sites": [["Cs", "4i", 0.3793, 0, 0.6327], ["Co", "4e", 0.25, 0.25, 0], ["Cr", "2a", 0, 0, 0], ["Cr", "2c", 0, 0, 0.5], ["F", "4i", 0.0598, 0, 0.3095], ["F", "4i", 0.3262, 0, 0.0708], ["F", "8j", 0.1223, 0.1858, 0.0756], ["F", "8j", 0.1223, 0.1859, 0.6688]], "relaxed_in": "r²SCAN+U (U = 2.3 eV on Co and 1 eV on Cr)", "before_relaxation": {"source": "a calculated one from the Materials Project", "space_group": "Imma", "cell": {"a": 7.432, "b": 7.444, "c": 10.682}, "sites": [["Cs", "4e", 0, 0.25, 0.6212], ["Co", "4c", 0.25, 0.25, 0.25], ["Cr", "4a", 0, 0, 0], ["F", "4e", 0, 0.25, 0.3224], ["F", "4e", 0, 0.25, 0.9388], ["F", "16j", 0.1867, 0.0498, 0.1216]]}}, "notes_on_the_results": {"notes": ["The crystal's relaxation began in space group Imma with 18 atoms in the primitive cell, and didn't keep that symmetry.", "Through its 6 F, Co shares corners with 2 Co (Co–F–Co 133°) and 4 Cr. Through its 6 F, each Cr shares corners with 4 Co and 2 Cr (Cr–F–Cr 142°). That count leaves out Cs.", "Another structure of this formula, one from the Materials Project in space group Imma, is level with the crystal, and has nearly the same volume.", "In rougher runs, whose k-points may differ, another magnetic order lies only 2.2 meV per Co or Cr atom above the one that is given, and has a gap in r²SCAN+U that is about 0.4 eV wider.", "Occupations of the d shells' natural orbitals, out of 1 for each spin, with U = 2.3 eV on Co and 1 eV on Cr: Co, majority 1.00 × 3, 0.99 × 2 and minority 1.00, 0.99, 0.09, 0.08, 0.03; Cr2, majority 0.97 × 3, 0.25, 0.23 and minority 0.21, 0.19, 0.09 × 2, 0.08; Cr1, majority 0.97 × 3, 0.25, 0.23 and minority 0.21, 0.19, 0.09 × 2, 0.08.", "The electrons with a U may settle in several states, and this is the lowest that a search found in this cell. The orbitals with a U have less symmetry than the starting structure, and the atoms were free to follow.", "The band gap is direct, at Γ. Both edges of the gap belong to the spin of the negative moments."]}, "run_times": {"relaxation_and_ground_state": ["r²SCAN+U single point, 13 runs (18 atoms): from 13 s (24 k-points, spin-polarised, light settings) to 54 s (48 k-points, spin-polarised) on 4 vCPUs, summing to 6.6 min.", "r²SCAN+U single point, 11 runs (spin-polarised): from 13 s (18 atoms, 48 k-points, light settings) to 1.7 min (36 atoms, 72 k-points) on 16 vCPUs, summing to 6.0 min.", "r²SCAN+U search for the lowest filling of the orbitals, 3 runs (18 atoms, 2×2×2 k-mesh, spin-polarised, light settings): 43 s to 6.2 min each on 4 vCPUs (Intel Xeon), summing to 13 min.", "r²SCAN+U relaxation, 6 runs (18 atoms, spin-polarised): from 8 s (48 k-points, 2 steps) to 30 s (144 k-points, 4 steps) on 16 vCPUs, summing to 2.2 min.", "r²SCAN+U single point with band energies, 2 runs (18 atoms, 144 k-points, spin-polarised): 12 s (bands at 31 k-points) and 18 s (bands at 88 k-points) on 16 vCPUs (AMD EPYC).", "Together these used 3.6 vCPU-hours."]}}